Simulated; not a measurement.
{"formula": "Ta2CN", "space_group": "P4/mmm", "property": "phonon-limited electrical resistivity", "method": {"name": "An attempt at harmonic phonons and their coupling to the electrons by linear response in r²SCAN, without spin–orbit coupling", "program": "dft", "known_error": "In our tests, several metals that have been made had an imaginary phonon in PBEsol, and of the 48 that didn't, three had one in r²SCAN."}, "structure": {"cell": {"a": 3.129, "c": 4.434}, "sites": [["Ta", "1a", 0, 0, 0], ["Ta", "1d", 0.5, 0.5, 0.5], ["C", "1b", 0, 0, 0.5], ["N", "1c", 0.5, 0.5, 0]], "relaxed_in": "r²SCAN", "starting_structure": "an ordered model of a disordered alloy, made by putting other elements into a structure from the Materials Project or the Crystallography Open Database and relaxing it with the learned potential PET-OMat"}, "values": {"resistivity_300K_microohm_cm": null}, "ground_state": {"method": "r²SCAN", "program": "dft", "energy_above_hull_meV_per_atom": 178, "magnetic_order": "none"}, "notes_on_the_results": {"notes": ["No value is given. In r²SCAN it has an imaginary harmonic phonon, of 11.2i meV at q = (0.5, 0.25, 0.25) in the reciprocal axes of the cell that is given. The crystal may distort, or be held by its atoms' own motion, or the functional may be wrong. In that phonon, Ta has 59% of the atoms' mean square displacement and N 38%. That displacement is 100% in the plane of a and b. Of the mean square motion between Ta and its nearest neighbours (N and C), 9% is along the bonds and the rest across them. The run stops at the first phonon past about 2.5i meV, so any that it hadn't reached may be more strongly imaginary. Spin–orbit coupling is left out, which may matter with Ta.", "The remaining notes are on the crystal's structure and ground state.", "Another structure of this formula, one from the Materials Project in space group I4_1/amd, lies 20 meV per atom below the crystal."]}, "run_times": {"this_property": ["r²SCAN single point (4 atoms, 192 k-points): 4 s on 4 vCPUs (AMD EPYC).", "r²SCAN relaxation (4 atoms, 864 k-points, 4 steps): 4 s on 4 vCPUs (AMD EPYC).", "r²SCAN relaxation (4 atoms, 4,840 k-points, 4 steps): 9 s on 16 vCPUs (AMD EPYC).", "r²SCAN DFPT electron–phonon coupling with its ground state, Boltzmann resistivity and Eliashberg equations, stopped early after an imaginary phonon (4 atoms, 864 k-points, 32-point q-mesh): 9.2 min on 16 vCPUs (AMD EPYC).", "Together these used 2.5 vCPU-hours."]}}